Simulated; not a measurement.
{"formula": "ScFeGa", "space_group": "Imma", "property": "magnetic moments under pressure", "method": {"name": "r²SCAN, from cells of slightly less and more volume with the shape and atoms relaxed, at 0 K", "program": "dft", "known_error": "In our tests of r²SCAN on three strongly magnetic metals, the net moment's fall with pressure was within 12% of the measured one in two of them, but three times too small in YFe₂, and in 29 crystals whose d ln m/d ln V was 1 or more, another meta-GGA found no magnetic order in half, and typically differed by a factor of two in the rest."}, "notes": ["The remaining notes are on the crystal's structure and ground state.", "r²SCAN puts the magnetic metals Cr, Fe and Co too low in energy beside many of their compounds, so one that has been made can seem unstable, most of all where that element is among its competing phases.", "r²SCAN can give a metal moments that are too large, or that the real one lacks, and can choose the wrong order."], "values": {"log_moment_slope_with_log_volume": 1.2, "hydrostatic_bulk_modulus_GPa": 104}, "structure": {"cell": {"a": 5.059, "b": 5.204, "c": 7.193}, "sites": [["Sc", "4e", 0, 0.25, 0.6164], ["Fe", "4c", 0.25, 0.25, 0.25], ["Ga", "4a", 0, 0, 0]], "relaxed_in": "r²SCAN", "starting_structure": "a calculated one from the Alexandria database"}, "ground_state": {"method": "r²SCAN", "program": "dft", "energy_above_hull_meV_per_atom": 35, "magnetic_order": "ferromagnetic"}, "notes_on_the_results": {"notes": ["With 2% less and more volume (steps of 0.02 in ln V), and the shape and atoms relaxed, in the same magnetic order, the pressure changes by +2.17 and −1.98 GPa, which is a bulk modulus of 104 GPa. Each 1% of volume changes a by 0.28%, b by 0.35% and c by 0.37%.", "The integral of the spin density's size, which is 1.14 μB per atom, changes by −2.42% when squeezed and by +2.39% when stretched, so d ln m/d ln V is 1.20. The net moment changes by −0.033 and +0.034 μB per formula unit."]}, "run_times": {"this_property": ["r²SCAN relaxation in a fixed cell, 6 runs (6 atoms, 10×10×10 k-mesh, spin-polarised): from 8 s (1 step) to 34 s (2 steps) on 16 vCPUs, summing to 1.9 min."]}}